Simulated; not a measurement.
{"formula": "Rb3DyBi2S6", "space_group": "C2/m", "property": "relaxed structure and formation energy", "method": {"name": "r²SCAN+rVV10", "program": "our DFT code"}, "notes": ["A learned potential took the relaxation's first steps, and DFT finished it. No distortion of lower symmetry was looked for, except any that an order of spins or orbitals brings, so the crystal may be unstable against one.", "The hull is built from a list of measured and predicted phases of these elements, in the same method. Most of those were relaxed by a learned potential and then loosely by DFT, which in a few left the potential's cell as it was.", "A label such as Rb1 counts that element's sites, in the structure's order.", "The formation energy is relative to bcc Rb, hcp Dy (taken without spin, though weak 5d moments would lower that metal by about 20 meV per atom in r²SCAN with 4f frozen), rhombohedral Bi and orthorhombic S₈.", "Our list of phases has no other structure of this formula, so none was compared.", "Dy is calculated as trivalent, with its 4f electrons held in the core, so their moment and levels are left out. Its PAW file is pslibrary's, regenerated with an added f projector that was set by agreement with VASP.", "Holding 4f in the core leaves false steps in formation energy from one lanthanide to the next. The energy above the hull mostly cancels these steps. A frozen 4f shell overstates the lanthanides' contraction. In our r²SCAN tests against measured cells, insulators' volumes were typically 2% too large with Pr or Nd and 1 to 2% too small with Dy to Tm, against 0.5% too large with Y, La or Lu.", "Without spin–orbit coupling, the gap in r²SCAN+rVV10 of a compound of Pb, Bi or Po can be far wider than the real one, as it is in PbTe and Bi₂Te₃."], "structure": {"cell": {"a": 7.121, "b": 12.331, "c": 7.974, "beta": 107.32}, "sites": [["Rb", "2a", 0, 0, 0], ["Rb", "4g", 0, 0.3304, 0], ["Dy", "2d", 0, 0.5, 0.5], ["Bi", "4h", 0, 0.1664, 0.5], ["S", "4i", 0.2416, 0, 0.6999], ["S", "8j", 0.2288, 0.3374, 0.6988]], "relaxed_in": "r²SCAN+rVV10", "before_relaxation": {"source": "a calculated one from the Alexandria database", "space_group": "C2/m", "cell": {"a": 7.211, "b": 12.489, "c": 8.059, "beta": 107.34}, "sites": [["Rb", "2a", 0, 0, 0], ["Rb", "4g", 0, 0.3308, 0], ["Dy", "2d", 0, 0.5, 0.5], ["Bi", "4h", 0, 0.1664, 0.5], ["S", "4i", 0.241, 0, 0.6974], ["S", "8j", 0.228, 0.3376, 0.6967]]}}, "values": {"formation_energy_eV_per_atom": -1.353, "energy_above_hull_meV_per_atom": 0, "band_gap_eV": 2.41, "gap_is_direct": true, "least_direct_gap_eV": 2.41, "density_g_per_cm3": 5.11, "volume_Å3_per_atom": 27.85, "magnetic_order_without_4f_moments": "none", "dimensions_of_bonding": 3, "is_polar": false, "nearest_neighbours_Å": {"Dy–S": 2.77, "Bi–S": 2.84, "Rb–S": 3.28}, "neighbours": {"Rb1": "6 S (4 at 3.28 and 2 at 3.34 Å) [RbS₆ octahedron, angles 75 to 105°]", "Rb2": "6 S (2 at 3.28, 2 at 3.30 and 2 at 3.32 Å) [RbS₆ octahedron, angles 75 to 104°]", "Dy": "6 S at 2.77 Å [DyS₆ octahedron]", "Bi": "6 S at 2.84 Å [BiS₆ octahedron, angles 84 to 94°]", "S1": "1 Dy at 2.77 Å, 2 Bi at 2.84 Å and 3 Rb (2 at 3.30 and 1 at 3.34 Å)", "S2": "1 Dy at 2.77 Å, 2 Bi at 2.84 Å and 3 Rb (2 at 3.28 and 1 at 3.32 Å)"}, "lowest_mixture_of_other_formulas": [{"formula": "RbBiS2", "space_group": "R-3m", "share_of_atoms": 0.667, "formation_energy_eV_per_atom": -0.934, "structure_is_from": "the Materials Project"}, {"formula": "RbDyS2", "space_group": "R-3m", "share_of_atoms": 0.333, "formation_energy_eV_per_atom": -2.182, "structure_is_from": "the Materials Project"}], "energy_above_that_mixture_meV_per_atom": -3}, "notes_on_the_results": {"notes": ["Through its 6 S, Dy shares edges with 6 Bi. Through its 6 S, Bi shares edges with 3 Dy and 3 Bi. That count leaves out Rb.", "No moments survive from a start with parallel spins.", "The band gap is direct, at the zone-boundary point k = (0, 0, 0.5). The valence bands are as high at a point near k = (0.04, 0, −0.23), to within 0.01 eV. Here k is in the reciprocal axes of the conventional cell.", "A further run with spin–orbit coupling gave no result, since in it the electrons did not reach self-consistency."], "on_the_method": {"known_error": "On compounds with a large volume per atom in our tests, it missed measured formation enthalpies by 0.06 eV per atom and volumes by 1.7% on average. Its competing phases and elements may have used any of our builds. Put on one zero, their energies agreed within 0.13 meV per atom in nine of ten, but about one magnetic run in fifty ended in another state."}}, "run_times": {"relaxation_and_ground_state": ["The learned potential PET-OMat, first guess at the structure, which DFT may not use (12 atoms): 8 s on 4 vCPUs (AMD EPYC).", "Our DFT code, r²SCAN+rVV10 single point (12 atoms, 30 k-points, spin-polarised): 20 s on 4 vCPUs (Intel Xeon).", "Our DFT code, r²SCAN+rVV10 single point (12 atoms, 108 k-points): 26 s on 16 vCPUs (Intel Xeon).", "Our DFT code, r²SCAN+rVV10 relaxation (12 atoms, 30 k-points, 5 steps): 5 s on 16 vCPUs (AMD EPYC).", "Our DFT code, r²SCAN+rVV10 single point with band energies (12 atoms, 30 k-points, bands at 68 k-points): 7 s on 16 vCPUs (AMD EPYC).", "Our DFT code, r²SCAN+rVV10 single point with band energies (12 atoms, 30 k-points, bands at 23 k-points): 16 s on 4 vCPUs (Intel Xeon)."]}}